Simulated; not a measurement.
{"formula": "RhTe6I3", "space_group": "R-3c", "property": "phonon spectrum", "method": {"name": "harmonic phonons by finite displacements in r²SCAN+rVV10", "program": "The DFT code for the forces and phonopy 4.13 for the interpolation, with our own scripts for the force constants and sums", "known_error": "In our tests of r²SCAN on insulators without moments, the highest optical frequency at Γ, without any longitudinal shift, was typically 1.3% from the measured one (91 crystals) and the entropy at 298 K 1.2% (62), with nine in ten within about 6 and 4%, but one soft polar mode was 30% too low."}, "notes": ["The force constants are from frozen waves at 4 distinct wavevectors, on a superlattice that is at least 19 Å across.", "The LO–TO splitting is from Born charges and ε∞ found by perturbation theory with r²SCAN.", "The sums over the modes are given whether or not the crystal survives to each temperature, and leave out anharmonicity and thermal expansion.", "An instability between the calculated wavevectors could be missed, as could a weak one to a uniform strain.", "The Debye temperature is that of a Debye spectrum with the same mean frequency, and can lie far from the usual one, which rests on the sound waves.", "Wavevectors q are in the reciprocal axes of the conventional cell. After ≡ comes the shortest equivalent one.", "The values leave out spin–orbit coupling.", "The remaining notes are on the crystal's structure and ground state.", "Without spin–orbit coupling, a narrow gap in r²SCAN+rVV10 of a compound of Sb, Te, Hg or Tl can be too wide as well as too narrow.", "With spin–orbit coupling a gap in r²SCAN+rVV10 is usually too narrow, so it needn't be nearer the real one than the gap without."], "caution": "Some of these results are doubtful; see the notes after them.", "values": {"has_imaginary_modes": false, "highest_frequency_cm-1": 202, "optical_frequencies_at_gamma_cm-1": [21, 23, 23, 26, 33, 33, 38, 56, 56, 56, 61, 61, 68, 68, 69, 77, 80, 80, 87, 88, 88, 89, 100, 100, 103, 103, 107, 107, 109, 112, 112, 113, 115, 115, 116, 117, 117, 123, 138, 138, 139, 140, 148, 148, 153, 153, 156, 158, 158, 166, 167, 191, 200, 201, 201, 202, 202], "frequencies_at_zone_boundary_cm-1": {"q = (0, 1/2, 1) ≡ (1/2, 1/2, 0)": [13, 21, 24, 26, 28, 31, 31, 34, 36, 44, 48, 54, 57, 58, 64, 68, 73, 74, 77, 82, 82, 88, 91, 94, 96, 97, 99, 100, 101, 107, 110, 111, 111, 112, 114, 114, 115, 115, 116, 120, 124, 136, 137, 139, 140, 148, 149, 152, 155, 160, 160, 165, 169, 170, 192, 200, 201, 201, 202, 202], "q = (1/2, 0, 1/2)": [20, 20, 24, 24, 30, 30, 34, 34, 36, 36, 48, 48, 51, 51, 69, 69, 70, 70, 82, 82, 87, 87, 92, 92, 95, 95, 101, 101, 105, 105, 108, 108, 112, 112, 114, 114, 115, 115, 116, 116, 139, 139, 139, 139, 141, 141, 148, 148, 157, 157, 163, 163, 165, 165, 197, 197, 201, 201, 202, 202], "q = (0, 0, 3/2) ≡ (0, 1, 1/2)": [26, 26, 26, 26, 32, 32, 38, 38, 38, 38, 50, 50, 56, 56, 68, 68, 68, 68, 87, 87, 87, 87, 94, 94, 95, 95, 95, 95, 107, 107, 112, 112, 114, 114, 114, 114, 115, 115, 115, 115, 138, 138, 140, 140, 142, 142, 142, 142, 164, 164, 164, 164, 165, 165, 198, 198, 201, 201, 201, 201]}, "dispersion_cm-1": {"(ζ, 0, 0)": {"ζ = 0": [0, 0, 0, 21, 23, 23, 26, 33, 33, 38, 56, 56, 56, 61, 61, 68, 68, 69, 77, 80, 80, 87, 88, 89, 92, 100, 100, 103, 103, 107, 107, 109, 112, 113, 115, 115, 115, 116, 117, 120, 123, 138, 138, 139, 140, 148, 148, 153, 153, 156, 158, 166, 167, 168, 191, 200, 201, 202, 202, 202], "ζ = 3/4*": [20, 21, 24, 26, 26, 28, 33, 33, 36, 42, 49, 52, 57, 61, 62, 70, 71, 75, 77, 79, 88, 88, 89, 93, 95, 96, 100, 101, 101, 108, 109, 110, 110, 113, 114, 115, 115, 116, 118, 119, 124, 136, 137, 139, 140, 148, 149, 154, 156, 158, 160, 164, 168, 170, 192, 200, 201, 201, 201, 202], "ζ = 3/2": [13, 21, 24, 26, 28, 31, 31, 34, 36, 44, 48, 54, 57, 58, 64, 68, 73, 74, 77, 82, 82, 88, 91, 94, 96, 97, 99, 100, 101, 107, 110, 111, 111, 112, 114, 114, 115, 115, 116, 120, 124, 136, 137, 139, 140, 148, 149, 152, 155, 160, 160, 165, 169, 170, 192, 200, 201, 201, 202, 202]}, "(ζ, ζ, 0)": {"ζ = 0": [0, 0, 0, 21, 23, 23, 26, 33, 33, 38, 56, 56, 56, 61, 61, 68, 68, 69, 77, 80, 80, 87, 88, 89, 92, 100, 100, 103, 103, 107, 107, 109, 112, 113, 115, 115, 115, 116, 117, 120, 123, 138, 138, 139, 140, 148, 148, 153, 153, 156, 158, 166, 167, 168, 191, 200, 201, 202, 202, 202], "ζ = 1/3*": [9, 20, 23, 24, 27, 29, 29, 32, 36, 40, 51, 53, 58, 59, 64, 68, 71, 76, 76, 82, 82, 88, 90, 93, 94, 96, 100, 102, 103, 107, 110, 110, 112, 112, 114, 114, 115, 116, 117, 120, 123, 136, 137, 139, 140, 148, 148, 153, 156, 159, 159, 163, 168, 169, 192, 200, 201, 201, 202, 202], "ζ = 1/2": [13, 21, 24, 26, 28, 31, 31, 34, 36, 44, 48, 54, 57, 58, 64, 68, 73, 74, 77, 82, 82, 88, 91, 94, 96, 97, 99, 100, 101, 107, 110, 111, 111, 112, 114, 114, 115, 115, 116, 120, 124, 136, 137, 139, 140, 148, 149, 152, 155, 160, 160, 165, 169, 170, 192, 200, 201, 201, 202, 202]}, "(0, 0, ζ)": {"ζ = 0": [0, 0, 0, 21, 23, 23, 26, 33, 33, 38, 56, 56, 56, 61, 61, 68, 68, 77, 80, 80, 87, 88, 88, 89, 89, 100, 100, 103, 103, 107, 107, 110, 112, 112, 113, 115, 115, 116, 117, 117, 138, 138, 139, 140, 148, 148, 148, 153, 153, 156, 158, 158, 166, 167, 191, 201, 201, 201, 202, 202], "ζ = 3/4*": [22, 22, 22, 23, 25, 25, 33, 33, 37, 40, 49, 49, 61, 62, 62, 71, 71, 72, 83, 83, 85, 87, 87, 91, 94, 95, 95, 101, 101, 109, 109, 110, 112, 113, 113, 115, 115, 116, 116, 117, 134, 137, 137, 139, 140, 147, 147, 155, 156, 156, 160, 164, 164, 168, 193, 200, 201, 201, 202, 202], "ζ = 3/2": [26, 26, 26, 26, 32, 32, 38, 38, 38, 38, 50, 50, 56, 56, 68, 68, 68, 68, 87, 87, 87, 87, 94, 94, 95, 95, 95, 95, 107, 107, 112, 112, 114, 114, 114, 114, 115, 115, 115, 115, 138, 138, 140, 140, 142, 142, 142, 142, 164, 164, 164, 164, 165, 165, 198, 198, 201, 201, 201, 201]}}, "density_of_states": {"bin_width_cm-1": 20, "percent_of_modes": [2, 14, 7, 9, 14, 22, 8, 9, 7, 3, 7]}, "mean_frequency_cm-1": 106, "mean_frequency_by_element_cm-1": {"Rh": 179, "Te": 112, "I": 68}, "debye_temperature_of_the_mean_frequency_K": 202, "widest_gap_cm-1": 21, "branch_groups": [{"branches": 54, "range_cm-1": [0, 170], "kinetic_energy_percent": {"Te": 65, "I": 33}}, {"branches": 6, "range_cm-1": [191, 202], "kinetic_energy_percent": {"Rh": 84, "Te": 16}}], "zero_point_energy_meV_per_atom": 19.6, "vibrational_free_energy_meV_per_atom": {"50 K": 18, "100 K": 9, "200 K": -21, "298 K": -64, "600 K": -239, "1000 K": -531}, "vibrational_entropy_J_per_K_mol_atoms": {"50 K": 9.8, "100 K": 21.4, "200 K": 36.8, "298 K": 46.3, "600 K": 63.5, "1000 K": 76.2}, "isochoric_heat_capacity_J_per_K_mol_atoms": {"50 K": 12.9, "100 K": 20.2, "200 K": 23.5, "298 K": 24.3, "600 K": 24.8, "1000 K": 24.9}, "isochoric_specific_heat_at_298_K_J_per_g_K": 0.194, "mean_on_site_force_constant_N_per_m": {"Rh": 210, "Te": 108, "I": 43}, "rms_displacement_along_one_axis_at_298_K_Å": null, "rms_displacement_along_one_axis_at_0_K_Å": null, "rms_displacement_by_axis_at_298_K_Å": null}, "structure": {"cell": {"a": 15.436, "c": 9.989}, "sites": [["Rh", "6a", 0, 0, 0.25], ["Te", "36f", 0.0679, 0.1635, 0.095], ["I", "18e", 0.7319, 0, 0.25]], "relaxed_in": "r²SCAN+rVV10", "starting_structure": "a calculated one from the Materials Project"}, "ground_state": {"method": "r²SCAN+rVV10", "program": "dft", "energy_above_hull_meV_per_atom": 0, "magnetic_order": "none"}, "notes_on_the_results": {"notes": ["No mode is imaginary at the wavevectors that were calculated. Between them the interpolation dips to 5i cm⁻¹ in a few modes, which is probably its own error.", "The optical frequencies at Γ are without the shift of the longitudinal modes, which takes none above the highest.", "The zone's boundary is listed only where a wave doubles the cell. The softest mode there has 68% of its kinetic energy on Te and 23% on I.", "The displacements are unsettled and may be far off, and the sums at 50 to 200 K are less sure than the rest, since they rest on the longest waves, which the interpolation makes too soft.", "The dispersion's lines are in the reciprocal axes of the conventional cell, and run from Γ up to the wave that doubles the primitive cell. A point with * is interpolated, which is least sure for the lowest branches, and can make a real mode imaginary. At ζ = 0 the longitudinal modes have their shift for that direction. Here the interpolation may well make the lowest modes too soft.", "The remaining notes are on the crystal's structure and ground state.", "The ground state's band edges weren't searched for again with spin–orbit coupling, so its gap with that may be too wide."]}, "run_times": {"this_property": ["r²SCAN+rVV10 single point (20 atoms, 32 k-points): 43 s on 4 vCPUs (Intel Xeon).", "r²SCAN+rVV10 single point, 48 runs: from 17 s (20 atoms, 32 k-points) to 50 s (40 atoms, 16 k-points) on 16 vCPUs, summing to 27 min.", "r²SCAN DFPT permittivity and Born charges with their ground state (20 atoms, 32 k-points, 250-point k-mesh for the density and further k-points of its own for the field's response): 9.3 min on 16 vCPUs (Intel Xeon).", "phonopy, phonon spectrum and thermal properties from given force constants (20 atoms): 5 s on 4 vCPUs (Intel Xeon).", "phonopy, phonon density of states from given force constants (20 atoms): 2 s on 4 vCPUs (Intel Xeon).", "phonopy, phonon dispersion from given force constants (20 atoms): 1 s on 4 vCPUs (Intel Xeon).", "Together these used 9.7 vCPU-hours."]}}